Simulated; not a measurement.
{"series": "Knocking atoms off a rearranged form of amorphous HfO₂ with F, then modified (O replaced by 2 F: 2 in the cell, or 1.7 per nm²), along the normal", "what_changes": "the kicked atoms", "about": "These values are gathered from the members' own records, and the series may have further members that aren't given here. A pair of members is compared in the methods that have both. The methods disagree on it if two put it in opposite orders, each by more than any stated margin, and it's otherwise too close to tell if one is within that margin. Signs are counted likewise. A percentage is null where the mean size is within the margin. Agreement between methods doesn't show that they're right.", "quantities": [{"quantity": "the least kick that takes it off, in eV", "methods_and_checks": ["Molecular dynamics in r²SCAN in VASP, on few k-points, with each threshold found to within 3%. Where surfaces are compared, each has one site, chosen for its few bonds to the host, and beside a foreign atom if any is. It needn't be the easiest site. A group's atoms all get the same velocity, and the threshold for a recoil of just one of them could be quite different. A sample was searched again in other functionals. Three thresholds in r²SCAN were checked against electron-beam damage. A threshold's largest part is the energy to free an atom, which was checked by 24 elements' cohesive energies, without zero-point or spin–orbit terms. In r²SCAN those are a mean of 0.36 eV (6%) off, and the differences between elements 0.51 eV (25%), of which 94% have the right sign. The three thresholds meet the marks that were set beforehand, and those differences miss theirs, of 20%. Neither check has a surface of this sort, so it's unchecked."], "members": [{"member": "HfF from atom 63, with 7 bonds to F and O", "note": "HfF₄ leaves. After a weaker kick it comes back while moving fast sideways, and might then bounce off. Its own record lists doubts.", "r²SCAN": 10.0}, {"member": "HfF from atom 79, with 7 bonds to F and O", "note": "HfF₃O leaves. It probably has to squeeze past another atom. Its own record lists doubts.", "r²SCAN": 18.4}, {"member": "HfF from atom 85, with 7 bonds to F, Hf and O", "note": "Hf₂F₄O₂ leaves. Its own record lists doubts.", "r²SCAN": 27.8}, {"member": "HfF from atom 87, with 7 bonds to F, Hf and O", "note": "HfF₄ leaves. Its own record lists doubts.", "r²SCAN": 13.1}, {"member": "HfF₅ from atom 63, with 7 bonds to F, Hf and O", "note": "HfF₄ leaves. Its own record lists doubts.", "r²SCAN": 8.35}]}, {"quantity": "the frozen removal energy, in eV", "methods_and_checks": ["In VASP, on few k-points. The energy to take the kicked atoms far away with every atom frozen, theirs and the slab's, as single points on the r²SCAN structure. The slab and the free atoms are each neutral, and each the lowest that a few starting spins led to. The other methods start from r²SCAN's electronic states, and only rVV10 has long-range dispersion. Nothing relaxes, so it's more than a desorption energy. It can't be measured."], "members": [{"member": "HfF from atom 63, with 7 bonds to F and O", "note": "Its own record lists doubts.", "r²SCAN": 21.89, "r²SCAN+rVV10": 22.19, "PBEsol": 20.97, "RPBE": 18.92, "HSE06": 22.55}, {"member": "HfF from atom 79, with 7 bonds to F and O", "note": "Its own record lists doubts.", "r²SCAN": 20.42, "r²SCAN+rVV10": 20.79, "PBEsol": 19.95, "RPBE": 17.86, "HSE06": 20.47}, {"member": "HfF from atom 85, with 7 bonds to F, Hf and O", "note": "Its own record lists doubts.", "r²SCAN": 21.31, "r²SCAN+rVV10": 21.72, "PBEsol": 20.93, "RPBE": 18.34, "HSE06": 21.3}, {"member": "HfF from atom 87, with 7 bonds to F, Hf and O", "note": "Its own record lists doubts.", "r²SCAN": 21.75, "r²SCAN+rVV10": 22.15, "PBEsol": 21.27, "RPBE": 18.74, "HSE06": 21.77}, {"member": "HfF₅ from atom 63, with 7 bonds to F, Hf and O", "note": "Its own record lists doubts.", "r²SCAN": 14.33, "r²SCAN+rVV10": 14.82, "PBEsol": 13.49, "RPBE": 11.18, "HSE06": 14.19}], "agreement": {"margin": 0.1, "all methods": {"on_each_member's_sign": {"agree": 5, "disagree": 0}, "on_each_pair's_order": {"agree": 8, "disagree": 1, "too_close_to_tell": 1}}, "r²SCAN+rVV10 against r²SCAN": {"on_each_member's_sign": {"agree": 5, "disagree": 0}, "on_each_pair's_order": {"agree": 9, "disagree": 0, "too_close_to_tell": 1}, "mean_difference": 0.394, "mean_absolute_difference_as_percent_of_the_mean_size": 2.0, "mean_absolute_difference_in_changes_between_members_as_percent_of_their_mean_size": 2.6}, "PBEsol against r²SCAN": {"on_each_member's_sign": {"agree": 5, "disagree": 0}, "on_each_pair's_order": {"agree": 8, "disagree": 1, "too_close_to_tell": 1}, "mean_difference": -0.618, "mean_absolute_difference_as_percent_of_the_mean_size": 3.1, "mean_absolute_difference_in_changes_between_members_as_percent_of_their_mean_size": 8.8}, "RPBE against r²SCAN": {"on_each_member's_sign": {"agree": 5, "disagree": 0}, "on_each_pair's_order": {"agree": 10, "disagree": 0}, "mean_difference": -2.93, "mean_absolute_difference_as_percent_of_the_mean_size": 14.7, "mean_absolute_difference_in_changes_between_members_as_percent_of_their_mean_size": 7.4}, "HSE06 against r²SCAN": {"on_each_member's_sign": {"agree": 5, "disagree": 0}, "on_each_pair's_order": {"agree": 10, "disagree": 0}, "mean_difference": 0.116, "mean_absolute_difference_as_percent_of_the_mean_size": 0.9, "mean_absolute_difference_in_changes_between_members_as_percent_of_their_mean_size": 10.1}}}]}